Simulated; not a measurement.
{"film": "amorphous In–Ga–Zn oxide (In:Ga:Zn = 1:3:2)", "defect": "one H in an oxygen vacancy", "method": "Plane-wave PAW DFT in VASP 6.6.1, with the potentials In_d, Ga_d_GW, Zn, O and H, at 450 eV, in a periodic amorphous cell of about 72 metal atoms, made self-consistent at the one k-point (¼, ¼, ¼). Each run begins with a rough one in PBEsol, which in a charged cell gives a BRMIX warning, as it starts from neutral atoms. Every run is a single point at a structure that r²SCAN relaxed in our DFT code, in a cell that a learned potential had quenched. A defect's structure is a minimum from a search about one site. It needn't be the lowest there, nor its charge the stable one. The cell has one defect for about 100 O, and a uniform background cancels any charge. Its O are matched to the perfect film's by the least movement, which also names any vacant site, and a distance from the defect is from the nearest of that site and its H. r²SCAN and LAK are meta-GGAs, and HSE06 is a screened hybrid. A quadrupole coupling, as NMR sees it, is C_Q = eQV_zz/h, where V_zz is the largest principal value in size of the electric field gradient at the nucleus, with the atoms at rest and no spin. η is that tensor's asymmetry, from 0 to 1, and near 1 the sign of C_Q means little. Q is 2.85783 for ²H, −25.58 for ¹⁷O, 772 for ¹¹⁵In, 107 for ⁷¹Ga and 122 for ⁶⁷Zn, in mb (Pyykkö, Mol. Phys. 116, 1328, 2018), the last good to 8%. The cores are frozen, so their polarisation is left out. The atoms described are any H, any hydroxyl's O, the nearest metal to any H on metal and, where electrons are trapped, the nearby metal or pair of metals whose spheres gain most s electrons in r²SCAN. Beside an H, those must also match the metals that hold the electrons in our DFT code. If that leaves no O or no metal, the most changed one is added, which is that within 4 Å whose 1s level the defect moves most, up or down. In, Ga and Zn count as bonded to O within 2.65, 2.35 and 2.5 Å, and to H within 2.45, 2.2 and 2.25, and H to O within 1.3.", "film's_making": "The film is modelled by 8 cubic, periodic and stoichiometric cells of 168 atoms, with no surface and no hydrogen of their own. A learned potential cooled each from a melt, at 10 K/ps from 1,900 to 700 K, at no pressure. r²SCAN relaxed the cells to zero pressure, though a cube keeps a shear stress of about 1 GPa, and aged them: it put a vacancy (neutral, and +2) or a proton at each O, or a hydride beside each metal atom, relaxed, undid that and relaxed again, and kept any form that was over 0.04 eV lower with no O–O or metal–metal bond. A wider search can still find lower ones. A sputtered or ALD film isn't made so, and its structure may differ.", "known_errors": "Against PySCF's r²SCAN with all electrons in 11 small molecules, the gradients at In, Ga and Zn were on average 10 to 12% too small with the usual potentials, and 2 to 4% with semicore ones, which free the next s and p shells. With either they were about 4% too small at O, and 3% too large at H. In four cells of amorphous InGaZnO₄, semicore potentials raised In's by 10%, Ga's by 9% and Zn's by 4%. No value here is corrected for that. In five defects' cells with the usual potentials, a cutoff of 600 eV or four k-points moved an element's in r²SCAN by under 1% on average. No larger cell was tried, and no second code has repeated a film.", "lab_check": "Against seven measured couplings of Zn, Ga and O in crystalline oxides and hydroxides, r²SCAN's median miss was 20%, which misses our bar of 15%, LAK's 20% and HSE06's 18%. r²SCAN's were 20 to 26% too small at three Ga, 43% at the one Zn, and up to 17% too large at three O. With semicore potentials, which we tried afterwards, its median miss was 18%. We found none at In or H, or in a film.", "series": "Quadrupole couplings: single H atoms in oxygen vacancies in amorphous In–Ga–Zn oxide (In:Ga:Zn = 1:3:2)", "cell": {"name": "cell 7, site 155", "atoms_with_no_defect": "In12 Ga36 Zn24 O96", "side_Å": 12.93, "film's_density_g/cm³": 5.48}, "charge": "+1", "hydrogen_is": "H on metal", "metals_about_the_vacant_site_in_the_perfect_film": "Ga3Zn", "atoms_within_4_Å_of_the_defect_or_described_below,_by_their_numbers_in_this_cell,_xyz_in_Å": "the vacant site: 0.12 -0.09 0.24; H 167: 0.00 0.00 0.00; Ga 31: -0.44 1.41 -0.66; Ga 12: -0.43 -2.19 -0.33; Ga 34: -1.43 -0.21 1.97; Zn 68: 2.30 -0.18 -0.62; O 141: -1.87 1.30 0.92; O 94: 1.53 1.56 -1.13; O 152: 1.40 -2.09 -0.62; O 79: -1.62 -1.79 1.05; O 92: 0.17 -0.45 2.89; O 163: -1.43 -1.55 -1.76; O 119: 2.65 -0.82 1.26; Ga 40: 1.91 0.45 2.50; O 147: -1.00 1.58 -2.40; O 127: -0.25 3.19 -0.04; Zn 71: 1.75 2.94 0.29; Ga 30: 2.34 -2.73 1.08; O 131: 2.89 1.81 1.45; O 99: 1.00 1.96 3.10; O 150: 0.80 -3.28 1.93; In 7: -1.41 -0.17 -3.46; Zn 67: 0.17 -2.31 3.49; Zn 49: -1.73 3.32 1.28", "nuclei": [{"nucleus": "²H of atom 167", "is": "an H on metal", "neighbours_(and_how_many_O_each_metal_has)": "Ga at 1.62 Å (4 O); nearest O at 2.45 and 2.46 Å", "C_Q_MHz": {"r²SCAN": 0.061, "LAK": 0.064, "HSE06": 0.062}, "η": {"r²SCAN": 0.11, "LAK": 0.11, "HSE06": 0.1}}, {"nucleus": "¹⁷O of atom 79", "is": "the most changed O within 4 Å", "neighbours_(and_how_many_O_each_metal_has)": "Ga at 1.83 Å (4 O), Ga at 1.87 Å (4 O), Zn at 1.97 Å (4 O)", "from_the_defect_Å": 2.55, "in_the_perfect_film": "Ga at 1.85 Å (5 O), Ga at 1.89 Å (5 O), Zn at 1.92 Å (4 O)", "moved_from_there_Å": 0.1, "in_the_perfect_film_in_r²SCAN": {"C_Q_MHz": 3.91, "η": 0.06}, "C_Q_MHz": {"r²SCAN": 5.18, "LAK": 4.87, "HSE06": 5.35}, "η": {"r²SCAN": 0.27, "LAK": 0.27, "HSE06": 0.28}}, {"nucleus": "⁷¹Ga of atom 31", "is": "the nearest metal to an H on metal", "neighbours": "O at 1.84, 1.89, 2.03 and 2.13 Å; H at 1.62 Å; nearest metal Zn at 2.83 Å", "from_the_defect_Å": 1.62, "in_the_perfect_film": "O at 1.84, 1.88, 1.90, 2.03 and 2.09 Å; nearest metal Zn at 2.81 Å", "moved_from_there_Å": 0.05, "in_the_perfect_film_in_r²SCAN": {"C_Q_MHz": 16.3, "η": 0.91}, "C_Q_MHz": {"r²SCAN": 20.9, "LAK": 21.3, "HSE06": 21.8}, "η": {"r²SCAN": 0.94, "LAK": 0.92, "HSE06": 0.9}}], "other_atoms_within_4_Å": {"columns": "the atom (and its neighbours), its distance from the defect in Å, C_Q in MHz in the perfect film in r²SCAN, the same here in r²SCAN, LAK and HSE06, and η here in r²SCAN", "rows": ["Ga 12 (4 O, was 5 O) 2.24 -18.2 -19.1 -19.3 -19.8 0.81", "Ga 34 (4 O, was 5 O) 2.33 5.5 11.0 10.9 11.3 0.88", "Zn 68 (4 O, was 5 O) 2.35 24.5 20.3 20.7 20.9 0.71", "O 141 (InGa2Zn) 2.45 1.69 2.03 1.80 2.26 0.81", "O 94 (InGaZn2) 2.46 -1.83 -1.95 1.87 -2.12 1.00", "O 152 (Ga3Zn) 2.52 -1.90 -2.83 -2.70 -2.92 0.75", "O 92 (Ga2Zn2) 2.67 2.43 2.78 2.69 2.86 0.69", "O 163 (InGa2) 2.75 5.26 5.46 5.06 5.70 0.19", "O 119 (InGa2Zn) 2.83 -2.10 -2.10 -2.04 -2.17 0.58", "Ga 40 (5 O) 2.93 -20.4 -21.6 -21.7 -22.5 0.33", "O 147 (InGa2) 3.04 5.00 4.14 3.87 4.33 0.40", "O 127 (Ga2Zn2) 3.20 -2.02 -2.00 -1.96 -2.12 0.47", "Zn 71 (4 O) 3.44 43.2 43.1 43.9 43.2 0.23", "Ga 30 (5 O) 3.55 5.2 -5.5 -5.5 -5.7 0.93", "O 131 (InGa2Zn) 3.58 2.97 2.97 2.84 3.00 0.70", "O 99 (InGaZn) 3.63 3.55 3.30 3.03 3.48 0.44", "O 150 (Ga2Zn) 3.67 5.44 5.51 5.20 5.66 0.62", "In 7 (6 O, was 5 O) 3.74 257 243 239 255 0.46", "Zn 67 (4 O) 3.93 24.8 24.3 24.8 24.5 0.42", "Zn 49 (4 O) 3.96 22.7 23.0 23.4 23.4 0.55"]}, "run_times": ["r²SCAN ground state, with core levels and field gradients, in VASP, 2 runs (168 atoms): 778 to 867 s each on 16 vCPUs (Intel Xeon).", "LAK ground state, with core levels and field gradients, in VASP (168 atoms): 618 s on 16 vCPUs (Intel Xeon).", "HSE06 ground state, with core levels and field gradients, in VASP (168 atoms): 3,909 s on 16 vCPUs (Intel Xeon)."]}